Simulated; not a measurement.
{"formula": "BaNiO2", "space_group": "Cmcm", "property": "point defect", "of": {"defect": "Y on Ba's site"}, "method": {"name": "HSE06 supercell at one k-point, with the atoms held where r²SCAN left them after a search in PBEsol, and corrected for its size", "program": "VASP 6.6.1, with our DFT code for the band gap and the permittivities, and pydefect 0.10.1 for the correction", "known_error": "Twenty donors' levels were 0.13 eV from measured ones on average, but the eight deeper than 0.1 eV were 0.3 off and the worst 1.2."}, "notes": ["Charges from +1 to −1 were calculated, in a supercell of 48 atoms whose images lie 9.5 Å apart. There, at one mean-value k-point, away from Γ, VASP relaxed eight defect structures with PBEsol, and then, with r²SCAN, the best at each charge that the defect held. A relaxation stops, often at its first step in the second functional, once it is predicted to gain under 4 meV more in the first or 8 meV in the second, and that gain is counted. One that runs out of steps may have up to 50 meV left. The size correction (after Kumagai and Oba) uses a static permittivity of 11 to 74 by axis.", "In such a compound of Ni, HSE06's gap may be too wide as well as too narrow, and the levels' depths err with it."], "caution": "Some of these results are doubtful; see the notes after them.", "values": {"host_band_gap_eV": 2.68, "stable_charges": [1, 0], "transition_levels": [{"charges": "+1/0", "above_valence_band_eV": 1.87, "below_conduction_band_eV": 0.81}]}, "structure": {"cell": {"a": 5.707, "b": 9.254, "c": 4.75}, "sites": [["Ba", "4c", 0, 0.3449, 0.25], ["Ni", "4a", 0, 0, 0], ["O", "8g", 0.2192, 0.0795, 0.25]], "relaxed_in": "r²SCAN", "starting_structure": "a calculated one from the Materials Project"}, "ground_state": {"method": "r²SCAN", "program": "our DFT code", "energy_above_hull_meV_per_atom": 0, "magnetic_order": "none"}, "notes_on_the_results": {"notes": ["VASP then ran HSE06 on two of the defect's structures and on the perfect cell, with the atoms held. Those are the states that were stable in r²SCAN or might become so, and the hybrid hasn't tested any other charge. The valence-band top is the perfect cell's highest level, moved by r²SCAN's step from its k-point to the true top, and the gap of 2.7 eV is HSE06's by our DFT code.", "As the Fermi level rises through the gap, the defect's charge goes from +1 to 0. (+1/0) lies 1.87 eV above the valence-band top and 0.81 eV below the conduction-band bottom. No negative state was found to be stable in the gap.", "Counting from the valence-band top, the study from r²SCAN's energies, in the same gap, has (+1/0) not settled.", "At a charge of +1, it has 6 O at 2.33 to 2.47 Å, where Ba had 8 O at 2.70 to 2.95 Å (of which 2 O are now 3.56 Å away), and lies 0.6 Å off the site. At a charge of 0, with one unpaired electron and 79% of the atoms' spin on one Ni, it has 6 O at 2.29 to 2.42 Å, where Ba had 8 O at 2.70 to 2.95 Å (of which 2 O are now 3.61 Å away), and lies 0.6 Å off the site.", "At a charge of 0, HSE06 leaves a force of 1.5 eV/Å, net of any in the perfect cell, on an atom, so that state might gain up to some tenths of an eV by relaxing.", "Not every starting structure settled in the search for a distortion that traps an electron at a charge of +1, so a lower state at a charge of 0 may have been missed. At a charge of −1 the extra electrons spread widely from each of the search's usual starting structures that settled in PBEsol, whose conduction band lies too low. So four distorted starting structures were relaxed again at a k-point where that band lies 0.15 eV higher. None gave a settled structure with those electrons localised in the gap. A DX centre isn't ruled out.", "Places off the site weren't searched at a charge of +1, and so small an ion may lie lower at one. Only the nearest neighbours are listed, so longer bonds may be left out. The host's Ni may turn high-spin beside a defect, which wasn't sought, so lower states may have been missed.", "The remaining notes are on the crystal's structure and ground state.", "At its size, the gap in r²SCAN is typically 20 to 40% too narrow, by our tests, and can be under half the real one."]}, "run_times": {"this_property": ["Our DFT code, r²SCAN single point (8 atoms, 72 k-points): 6 s on 4 vCPUs (AMD EPYC).", "Our DFT code, HSE06 single point with band energies (8 atoms, 126 k-points, bands at 5 k-points): 72 s on 16 vCPUs (AMD EPYC).", "Our DFT code, r²SCAN single point with band energies (8 atoms, 180 k-points, bands at 4 k-points): 7 s on 4 vCPUs (AMD EPYC).", "Our DFT code, r²SCAN DFPT Γ-point phonons, permittivity and Born charges with their ground state (8 atoms, 216 k-points, further k-points of its own for the field's response): 41 s on 16 vCPUs (AMD EPYC).", "Our DFT code, r²SCAN DFPT Γ-point phonons with their ground state (8 atoms, 756 k-points): 35 s on 16 vCPUs (AMD EPYC).", "pydefect, finite-size charge corrections, 14 runs: 2 to 4 s each on 4 vCPUs, summing to 36 s.", "Its runs, timed or not, include those on the perfect crystal, and the semilocal search for the defect's structures."]}}